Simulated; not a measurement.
{"formula": "Mn6(P3O10)(P2O7)2", "space_group": "P2_1/m", "property": "Bader charges", "method": {"name": "r²SCAN+U (U = 1.7 eV on Mn), with Bader's analysis of the density", "program": "our DFT code", "known_error": "In our tests on over 100 crystals, our DFT code's and VASP's mean charges of an element differed by 0.01 e in the median, and by about 0.3 e at most, in perchlorates, where our DFT code's match a calculation with all the electrons."}, "notes": ["Sites are numbered by element in the order of the structure's list, and are given only where an element's atoms differ by 0.05 e or more.", "A Bader charge is not an oxidation state: in a salt it's usually smaller, and in an alloy it also counts how the atoms share the space.", "Our own script averages the atoms' charges, and gives any maximum of the density on a bond between two like atoms of a non-metal or metalloid to those atoms.", "Electrons between the atoms, as in an electride, count as an atom's unless the density has a maximum there.", "The remaining notes are on the crystal's structure and ground state.", "r²SCAN+U can choose the wrong magnetic order, or give one to a crystal that really has none."], "caution": "The crystal's structure or ground state is in some doubt; see the notes after the results.", "structure": {"cell": {"a": 5.354, "b": 26.887, "c": 6.469, "beta": 107.47}, "sites": [["Mn", "4f", 0.142, 0.1858, 0.2885], ["Mn", "4f", 0.2081, 0.0499, 0.6868], ["Mn", "4f", 0.1931, 0.6005, 0.0817], ["P", "2e", 0.5693, 0.25, 0.0995], ["P", "4f", 0.2674, 0.1693, 0.8155], ["P", "4f", 0.3038, 0.0245, 0.204], ["P", "4f", 0.3121, 0.6077, 0.6202], ["O", "2e", 0.3848, 0.25, 0.2354], ["O", "2e", 0.8601, 0.25, 0.2108], ["O", "4f", 0.086, 0.1659, 0.9586], ["O", "4f", 0.1394, 0.1928, 0.5999], ["O", "4f", 0.1353, 0.0477, 0.9928], ["O", "4f", 0.1669, 0.0259, 0.3774], ["O", "4f", 0.1348, 0.5941, 0.3934], ["O", "4f", 0.1479, 0.6248, 0.7636], ["O", "4f", 0.4053, 0.1199, 0.8059], ["O", "4f", 0.404, 0.5272, 0.1717], ["O", "4f", 0.427, 0.5549, 0.7226], ["O", "4f", 0.4688, 0.1415, 0.3837], ["O", "4f", 0.5141, 0.2035, 0.9443]], "relaxed_in": "r²SCAN+U (U = 1.7 eV on Mn)", "starting_structure": "a calculated one from the Materials Project"}, "values": {"mean_charges_e": {"Mn": 1.68, "P": 3.89, "O": -1.55}, "charges_of_unlike_sites_e": {"Mn1": 1.74, "Mn2": 1.66, "Mn3": 1.65, "O1": -1.55, "O2": -1.54, "O3": -1.53, "O4": -1.51, "O5": -1.55, "O6": -1.55, "O7": -1.54, "O8": -1.55, "O9": -1.55, "O10": -1.54, "O11": -1.62, "O12": -1.55, "O13": -1.61}, "mean_basin_volumes_Å3": {"Mn": 10.1, "P": 2.8, "O": 14.7}}, "ground_state": {"method": "r²SCAN+U", "program": "our DFT code", "energy_above_hull_meV_per_atom": 3, "magnetic_order": "ferromagnetic", "kind_of_order_is_decided_in_this_method": false}, "notes_on_the_results": {"notes": ["The basins leave out 3% of the cell, where the density is under 0.001 electrons per bohr³.", "The remaining notes are on the crystal's structure and ground state.", "The magnetic order is undecided, since the lowest states are too close to rank with confidence.", "The ground state's Fermi level lies about 0.2 eV below a gap of about 3.8 eV, with 2 holes between them for every 74 atoms. A functional without exact exchange, or a high symmetry, can spread out a carrier that the real crystal traps.", "The crystal comes out as a metal with its U, which suits insulators: a U favours moments, and an order of charges or orbitals that would open a gap can be missed."]}, "run_times": {"this_property": ["Our DFT code, r²SCAN+U single point with Bader charges (74 atoms, 140 k-points, spin-polarised): 5.6 min on 32 vCPUs (AMD EPYC)."]}}